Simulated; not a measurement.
{"formula": "C4H2O4N2", "space_group": "P2_1/c", "property": "refractive index and optical absorption", "method": {"name": "r²SCAN+rVV10 by independent particles, moved to HSE06's gap, without excitons, local fields, phonons or spin–orbit coupling", "program": "dft", "known_error": "In our tests on three crystals of molecules or rare-gas atoms the refractive index was 6 to 9% too high, partly because their relaxed cells are denser than the measured ones."}, "notes": ["Local fields, which are strong in a molecule or a molecular ion, would lower the index most along its bonds, and can halve the birefringence, though they hardly changed a carbonate's.", "The onsets rest on HSE06's gap, which is too narrow in such crystals, and leave out excitons, which lower a real edge and so take back much of that error, or reverse it. In our two tests, that gap lay 0.3 and 0.4 eV above the measured edge of absorption.", "Coordinates of k are in the reciprocal axes of the conventional cell.", "The remaining notes are on the crystal's structure and ground state.", "In a crystal of molecules, the gap in r²SCAN+rVV10 was typically 35 to 45% narrower than by G₀W₀ in our tests."], "structure": {"cell": {"a": 4.961, "b": 8.565, "c": 6.37, "beta": 123.19}, "sites": [["C", "4e", 0.1087, 0.1362, 0.437], ["C", "4e", 0.34, 0.0263, 0.6507], ["H", "4e", 0.3705, 0.6772, 0.3325], ["O", "4e", 0.2179, 0.2485, 0.3916], ["O", "4e", 0.3747, 0.555, 0.7268], ["N", "4e", 0.2113, 0.6021, 0.1926]], "relaxed_in": "r²SCAN+rVV10", "starting_structure": "a measured one from the Crystallography Open Database"}, "values": {"refractive_index_at_long_wavelengths": 1.78, "electronic_permittivity": 3.18, "refractive_index_at_589_nm": 1.83, "refractive_index_at_589_nm_by_polarisation": {"at 13° from c": 1.59, "along b": 1.82, "at 21° from a": 2.04}, "birefringence_at_long_wavelengths": 0.404, "birefringence_at_589_nm": 0.447, "abbe_number": 24, "onset_of_direct_absorption_at_1_per_μm_eV": 3.94, "onset_above_band_gap_eV": 0.16, "onset_of_direct_absorption_at_10_per_μm_eV": 4.51, "direct_absorption_at_589_nm_per_μm": 0, "efficiency_of_an_ideal_solar_cell_0.5_μm_thick_by_direct_absorption_percent": 0.1}, "ground_state": {"method": "r²SCAN+rVV10", "program": "dft", "energy_above_hull_meV_per_atom": 145, "magnetic_order": "none"}, "notes_on_the_results": {"notes": ["Every transition is moved up by 1.29 eV, which makes the least direct gap 3.81 eV, as in HSE06. The band gap in HSE06 is 3.78 eV, and without phonons nothing is absorbed between the two.", "The transition across r²SCAN+rVV10's least direct gap, at the zone-boundary point k = (0.5, 0, 0), is forbidden or nearly so: its Kane energy 2|p|²/m is under 0.01 eV. The first transition at that point whose mean Kane energy is 1 eV or more lies 1.26 eV higher.", "Some polarisation reaches 1 per μm at 3.91 eV, and at 4.02 eV all of them do, a spread of 0.11 eV. The first polarisation lies at 9° from c and the last at 58° from a, 74° apart.", "Up to 11 eV, the mean ε₂, smoothed by 0.1 eV, has peaks of 4.4 at 5.5 eV, 1.5 at 7.0 eV, 4.4 at 8.8 eV and 1.9 at 10.5 eV.", "The remaining notes are on the crystal's structure and ground state.", "Its volume ends 7% smaller than in the measured structure from which it began. The calculation leaves out thermal and zero-point expansion."]}, "run_times": {"this_property": ["HSE06 single point with band energies (24 atoms, 48 k-points, bands at 5 k-points): 17 s on 16 vCPUs (AMD EPYC).", "r²SCAN+rVV10 single point with independent-particle optics (24 atoms, 90 k-points, 109 bands, k·p interpolation between the k-points): 19 s on 16 vCPUs (AMD EPYC).", "r²SCAN+rVV10 single point with independent-particle optics (24 atoms, 90 k-points, 1 k-point for the optics, 34 empty bands): 14 s on 16 vCPUs (AMD EPYC).", "Together these used 13 vCPU-minutes."]}}